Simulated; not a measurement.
{"material": "amorphous Pr₀.₇Al₀.₃O₁.₅ on Ge₇Sn", "family": "amorphous insulators on silicon, germanium and other cubic channels", "design": {"channel": "Ge7Sn", "host": "Pr", "guest": "Al", "share": 0.3, "nitrogen": 0}, "what": "band alignment of amorphous Pr₀.₇Al₀.₃O₁.₅ and Ge₇Sn(001), as the mean of 10 stacks", "method": "A stack is periodic, with two abrupt interfaces on Ge₇Sn(001), and has no native oxide, interlayer, hydrogen or fixed charge. The insulator has just enough extra anions to take the electrons of the faces' cut bonds. The channel is an unstrained, ordered cell of eight atoms, and not a random alloy. The insulator was melted and quenched between the faces by the learned potential PET-MAD, with every mass set to 25 u, under restraints that keep the channel whole, its back bonds free of anions, the anions apart and the film unpolarised. Then r²SCAN relaxed it for up to about eight steps at one k-point, with the channel's inner planes held, and lined up the two sides by the potentials at their atoms. The insulator's edges are medians over 6 cells of the glass alone, which PET-MAD quenched and r²SCAN relaxed. They are from PBE0 with 1/ε∞ of exact exchange, in one snapshot of PET-MAD's zero-point and 300 K vibrations. The channel's edges are HSE06's at r²SCAN's lattice, with the valence edge raised as spin–orbit coupling raises r²SCAN's. The code is our DFT code, but for the channel's lattice and spin–orbit shift and the glass's ε∞, which are VASP's. The optical permittivity is from r²SCAN in VASP.", "check_against_measurements": {"summary": "This method failed its check, against internal photoemission from one group on 12 channels and photoemission from seven groups on silicon. Between channels, a change in the insulator's conduction edge over the channel's valence edge was 0.68 eV off (root mean square), where 0.5 was allowed and predicting no change gives 0.70. A change of insulator was 0.69 eV off for electrons, against 0.64, and 0.87 for holes, against 0.92. Without silica, both were about twice as far off as predicting no change. Against internal photoemission, the conduction edges of insulators other than silica lay 0.5 eV too low on silicon, on average, and 0.5 eV too high on germanium. Barriers for holes were 0.7 eV too high on average, and Al₂O₃'s and HfO₂'s on silicon 0.9 to 2.3 eV too high. Nine of the alloy channels weren't compared, SiGe among them. The channel's gap, which the barrier for electrons subtracts, is unchecked, as are the density, the permittivity and the bonds.", "properties": {}}, "known_limit": "Where our DFT code holds a lanthanide's 4f shell in the core, it uses pslibrary's PAW files with an added f projector. That projector was set by agreement with VASP, so a repeat in VASP isn't wholly independent.", "caveats": ["The potential feels no long-range field, and it sets where the ions near the interface end up, and so the interface's dipole. Melting eight pairs again in r²SCAN moved their mean barriers by up to 0.7 eV, and the standard errors leave that out.", "A stack has a gap if r²SCAN gives it over 0.3 eV at its one k-point. The others are averaged in, and the mean is unsound if they are the majority.", "The learned potential treated Pr as La. DFT has Pr with its 4f shell in the core, so the edges leave out any 4f levels.", "By our own rule, a cell is partly crystallised if its cations' strongest Bragg peak is over half a perfect crystal's. Glassy ones have 0.15 to 0.4 of it, and some lie between.", "The hybrid's gaps of these glasses can miss those of real films by about 2 eV either way. Silica's is 9.9 eV against a measured 8.9 (Afanas'ev and Stesmans, 2000)."], "caution": "Some of these results are doubtful; see the notes after them.", "percent_of_stacks_with_a_gap": 80.0, "channel_gap_ev": 0.019, "values": {"electron_barrier_ev": 3.337, "hole_barrier_ev": 1.992, "insulator_gap_ev": 5.347, "density_g_cm3": 5.675, "optical_permittivity": 3.821}, "standard_errors_of_sampling": {"electron_barrier_ev": 0.147, "hole_barrier_ev": 0.132, "insulator_gap_ev": 0.121, "density_g_cm3": 0.032, "optical_permittivity": 0.015}, "standard_deviation_between_stacks_ev": 0.338, "with_the_glass_edges_from": {"r2scan": {"electron_barrier_ev": 2.856, "hole_barrier_ev": 1.052}, "hse06": {"electron_barrier_ev": 3.053, "hole_barrier_ev": 1.726}, "dielectric_dependent_pbe0_at_rest": {"electron_barrier_ev": 3.424, "hole_barrier_ev": 2.197}}, "partly_crystallised_but_counted_with_the_rest": {"stacks": "0 of 10", "cells_of_the_glass": "0 of 6"}, "definitions": "The barrier for holes is the channel's valence edge less the insulator's, and that for electrons is the insulator's conduction edge less the channel's. By our own rule, the glass's valence edge passes over one filled level for every 20 anions, which in oxides usually puts it 0.2 to 0.7 eV under the highest, and with nitrogen can put it further. Its conduction edge passes over up to as many empty levels that are spread over fewer than ten atoms.", "notes_on_the_results": {"caveats": ["The channel has next to no gap in this calculation, and any that the real one has would lower the barrier for electrons."]}, "run_times": ["r²SCAN and HSE06 on the channel's crystal in our DFT code (8 atoms): 55 s on 16 vCPUs (Intel Xeon).", "melt, quench and vibrations of the glass with PET-MAD, 6 runs (100 atoms): 1,704 to 2,248 s each on 4 vCPUs (AMD EPYC).", "r²SCAN relaxation of the glass in our DFT code, 6 runs (100 atoms): 174 to 504 s each on 16 vCPUs (AMD EPYC).", "levels of the glass in our DFT code, once with HSE06 and twice with dielectric-dependent PBE0, 6 runs (100 atoms): 369 to 970 s each on 16 vCPUs (AMD EPYC, Intel Xeon).", "melt and quench of the insulator on the channel with PET-MAD, 10 runs (229 atoms): 411 to 1,813 s each on 16 vCPUs (AMD EPYC, Intel Xeon).", "r²SCAN relaxation of the stack in our DFT code, 10 runs (229 atoms): 398 to 864 s each on 16 vCPUs (AMD EPYC, Intel Xeon)."]}